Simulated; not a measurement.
{"formula": "La2NiO4", "space_group": "Cmce", "property": "core-level binding energy in X-ray photoemission", "of": {"line": "O 1s"}, "method": {"name": "HSE06 without the valence electrons' spin–orbit coupling, with a core electron taken out of one atom in a supercell of 56 atoms, and the valence electrons relaxed (ΔSCF)", "program": "dft", "known_error": "In our tests without moments, this calculation in HSE06 missed 25 measured lines of B to Ti by 0.45 eV on average, mostly on the low side."}, "notes": ["The spins were started in the crystal's antiferromagnetic order, but without its U.", "Counted from the valence band's top, an energy tells as much of that top as of the atom's charge, and a spectrum that is counted from the Fermi level would lie higher.", "The sites of O are numbered as the structure lists them, and a value without a site is the mean over its atoms.", "The energies are the calculation's own, with no measured line to set their scale. In the supercell, the DFT code's search for a lower state of the electrons was off. Satellites, vibrations and surfaces are left out.", "The remaining notes are on the crystal's structure and ground state.", "In our tests on oxides of divalent Mn or Ni, the gap in r²SCAN with a U was mostly too narrow, by up to 1.8 eV.", "r²SCAN+U can choose the wrong magnetic order, or give one to a crystal that really has none."], "values": {"binding_energy_from_the_valence_band_top_eV": 527.3, "binding_energy_from_the_valence_band_top_by_site_eV": {"O1": 527.36, "O2": 527.23}, "counted_from": "the valence band's top"}, "structure": {"cell": {"a": 5.475, "b": 12.444, "c": 5.609}, "sites": [["La", "8f", 0, 0.1366, 0.4874], ["Ni", "4a", 0, 0, 0], ["O", "8e", 0.25, 0.4865, 0.25], ["O", "8f", 0, 0.1778, 0.0527]], "relaxed_in": "r²SCAN+U (U = 2.4 eV on Ni)", "starting_structure": "a measured one from the Crystallography Open Database"}, "ground_state": {"method": "r²SCAN+U", "program": "dft", "energy_above_hull_meV_per_atom": 10, "magnetic_order": "antiferromagnetic"}, "notes_on_the_results": {"notes": ["The same calculation in plain r²SCAN gives a mean of 529.13 eV. Part of that difference is the core's own, and alike in all of the element's crystals.", "The hole leaves the supercell charged. The DFT code adds 0.42 eV for its periodic images, with the electrons' permittivity of 5.1 to 5.6 that it gives in PBEsol+U."]}, "run_times": {"this_property": ["HSE06 single point (14 atoms, 36 k-points, spin-polarised): 40 s on 16 vCPUs (AMD EPYC).", "PBEsol+U DFPT permittivity and Born charges with their ground state (14 atoms, 120 k-points, 288-point k-mesh for the field's response in a reduced basis, spin-polarised): 3.6 min on 16 vCPUs (AMD EPYC).", "pydefect, image-charge correction: 2 s on 4 vCPUs (AMD EPYC).", "HSE06 ΔSCF core-level binding energy from a ground state and a core-hole run, 2 runs (56 atoms, 9 k-points, spin-polarised): 34 min each on 32 vCPUs (AMD EPYC).", "r²SCAN+U single point (14 atoms, 36 k-points, spin-polarised): 18 s on 4 vCPUs (AMD EPYC).", "r²SCAN single point (14 atoms, 36 k-points, spin-polarised): 12 s on 4 vCPUs (AMD EPYC).", "r²SCAN ΔSCF core-level binding energy from a ground state and a core-hole run, 2 runs (56 atoms, 9 k-points, spin-polarised): 2.8 to 3.1 min each on 16 vCPUs (AMD EPYC).", "Together these used 39 vCPU-hours."]}}